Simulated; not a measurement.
{"formula": "C4H6Ag2Mo4N6O13", "space_group": "P-1", "property": "relaxed structure and formation energy", "method": {"name": "r²SCAN+rVV10", "program": "dft", "known_error": "On molecular and organic crystals with hydrogen in our tests, none with a Hubbard U, it put 14 formation energies 0.1 eV per atom below their measured enthalpies, and made volumes 5% too small, on average. Its competing phases and elements may have used any of our builds. Put on one zero, their energies agreed within 0.13 meV per atom in nine of ten, but about one magnetic run in fifty ended in another state."}, "notes": ["The hull is built from a list of measured and predicted phases of these elements, in the same method. Most of those were relaxed by a learned potential and then loosely by DFT, which in a few left the potential's cell as it was.", "In our tests the cohesive energies of 22 transition metals missed by 0.4 eV per atom on average, and a compound carries its elements' errors in proportion.", "An organic compound can lie far above the hull and still keep, since its bonds change only over high barriers.", "The groups are judged by their atoms' distances, and leave out bonds to metals.", "A label such as Ag1 counts that element's sites, in the structure's order.", "Our list of phases has no other structure of this formula, so none was compared.", "r²SCAN+rVV10 puts Cu's and Ag's filled d levels too high, so such a compound's gap is typically 0.8 to 1.5 eV too narrow, and can close."], "structure": {"cell": {"a": 7.753, "b": 9.885, "c": 11.444, "alpha": 106.45, "beta": 101.5, "gamma": 101.08}, "sites": [["Ag", "2i", 0.21, 0.0364, 0.4816], ["Ag", "2i", 0.2791, 0.9854, 0.0274], ["Mo", "2i", 0.0217, 0.3775, 0.7382], ["Mo", "2i", 0.2084, 0.3609, 0.0794], ["Mo", "2i", 0.3786, 0.6222, 0.98], ["Mo", "2i", 0.4247, 0.4335, 0.6843], ["C", "2i", 0.0266, 0.2399, 0.3563], ["C", "2i", 0.0662, 0.9834, 0.7625], ["C", "2i", 0.3767, 0.8213, 0.5951], ["C", "2i", 0.5013, 0.041, 0.7174], ["O", "2i", 0.0527, 0.5743, 0.391], ["O", "2i", 0.0785, 0.4749, 0.1535], ["O", "2i", 0.0791, 0.1857, 0.0363], ["O", "2i", 0.1279, 0.7836, 0.2827], ["O", "2i", 0.1806, 0.413, 0.9327], ["O", "2i", 0.2147, 0.2991, 0.691], ["O", "2i", 0.254, 0.7319, 0.0441], ["O", "2i", 0.2753, 0.574, 0.806], ["O", "2i", 0.3372, 0.4849, 0.56], ["O", "2i", 0.3734, 0.3847, 0.2351], ["O", "2i", 0.4086, 0.257, 0.0028], ["O", "2i", 0.4582, 0.5428, 0.1105], ["O", "2i", 0.4635, 0.6932, 0.3704], ["N", "2i", 0.0516, 0.1078, 0.3487], ["N", "2i", 0.1001, 0.7729, 0.7458], ["N", "2i", 0.1618, 0.9145, 0.8224], ["N", "2i", 0.3753, 0.9596, 0.6067], ["N", "2i", 0.4217, 0.04, 0.2259], ["N", "2i", 0.5026, 0.1789, 0.3053], ["H", "2i", 0.0807, 0.0992, 0.7988], ["H", "2i", 0.0962, 0.3426, 0.4312], ["H", "2i", 0.1589, 0.694, 0.7671], ["H", "2i", 0.2939, 0.7236, 0.519], ["H", "2i", 0.4597, 0.2646, 0.2842], ["H", "2i", 0.4618, 0.8416, 0.2465]], "relaxed_in": "r²SCAN+rVV10", "before_relaxation": {"source": "a measured one from the Crystallography Open Database", "space_group": "P-1", "cell": {"a": 7.839, "b": 10, "c": 11.636, "alpha": 106.62, "beta": 102.63, "gamma": 100.05}, "sites": [["Ag", "2i", 0.2166, 0.0427, 0.4856], ["Ag", "2i", 0.2742, 0.9876, 0.0269], ["Mo", "2i", 0.0263, 0.3773, 0.7423], ["Mo", "2i", 0.2139, 0.3677, 0.0805], ["Mo", "2i", 0.3779, 0.6201, 0.9792], ["Mo", "2i", 0.4201, 0.4344, 0.689], ["C", "2i", 0.0231, 0.2391, 0.3593], ["C", "2i", 0.056, 0.978, 0.7614], ["C", "2i", 0.3865, 0.8248, 0.594], ["C", "2i", 0.4976, 0.0382, 0.7213], ["O", "2i", 0.0586, 0.5758, 0.384], ["O", "2i", 0.0842, 0.4769, 0.1511], ["O", "2i", 0.0877, 0.1956, 0.0353], ["O", "2i", 0.1202, 0.7784, 0.2762], ["O", "2i", 0.1829, 0.4167, 0.933], ["O", "2i", 0.2136, 0.2982, 0.6915], ["O", "2i", 0.256, 0.7291, 0.0429], ["O", "2i", 0.2702, 0.5718, 0.8059], ["O", "2i", 0.3306, 0.4824, 0.5647], ["O", "2i", 0.3804, 0.3849, 0.2321], ["O", "2i", 0.4156, 0.2607, 0.0022], ["O", "2i", 0.4597, 0.5411, 0.1095], ["O", "2i", 0.4673, 0.6895, 0.3641], ["N", "2i", 0.0541, 0.1108, 0.3522], ["N", "2i", 0.0969, 0.772, 0.7451], ["N", "2i", 0.1506, 0.9113, 0.8233], ["N", "2i", 0.378, 0.9595, 0.607], ["N", "2i", 0.4276, 0.0421, 0.2221], ["N", "2i", 0.4994, 0.1772, 0.3048], ["H", "2i", 0.0637, 0.0761, 0.7924], ["H", "2i", 0.0773, 0.3237, 0.4271], ["H", "2i", 0.1349, 0.7017, 0.761], ["H", "2i", 0.3221, 0.7443, 0.5244], ["H", "2i", 0.4745, 0.2537, 0.2933], ["H", "2i", 0.4768, 0.8618, 0.2446]]}}, "values": {"formation_energy_eV_per_atom": -1.01, "energy_above_hull_meV_per_atom": 154, "cohesive_energy_eV_per_atom": 5.04, "band_gap_eV": 1.71, "gap_is_direct": false, "least_direct_gap_eV": 1.72, "density_g_per_cm3": 3.95, "volume_Å3_per_atom": 11.36, "magnetic_order": "none", "covalent_groups_of_non_metals_per_formula_unit": {"C2H3N3": 2}, "dimensions_of_bonding": 2, "is_polar": false, "nearest_neighbours_Å": {"N–H": 1.04, "C–H": 1.07, "C–N": 1.32, "O–H": 1.64, "Mo–O": 1.7, "Ag–N": 2.13}, "neighbours": {"Ag1": "2 N at 2.13 Å (177° apart) and 2 O at 2.72 and 2.98 Å [AgN₂O₂, with angles of 84 to 177°; 1 more O at 3.09 Å]", "Ag2": "2 N at 2.18 and 2.19 Å (173° apart) and 4 O (1 at 2.54, 1 at 2.73 and 2 at 2.79 Å)", "Mo1": "6 O (2 at 1.70 to 1.71 and 4 at 1.91 to 2.30 Å, the nearest two 106° apart) [MoO₆ octahedron, uneven bonds, angles 68 to 106°]", "Mo2 and Mo3": "6 O (4 at 1.70 to 1.93 and 2 at 2.18 to 2.39 Å) [MoO₆ octahedron, uneven bonds, angles 73 to 107°]", "Mo4": "6 O (2 at 1.70, 2 at 1.92 to 1.98 and 2 at 2.27 to 2.32 Å, the nearest two 107° apart) [MoO₆ octahedron, uneven bonds, angles 71 to 107°]", "C1, C2, C3 and C4": "1 H at 1.07 to 1.08 Å and 2 N at 1.32 to 1.36 Å (N–C–N 109 to 112°)", "O1, O9 and O13": "1 Mo at 1.70 to 1.71 Å", "O2": "2 Mo at 1.80 and 2.02 Å (169° apart)", "O3": "1 Mo at 1.70 Å and 2 Ag at 2.73 and 2.79 Å", "O4 and O7": "1 Mo at 1.70 Å and 1 Ag at 2.54 to 2.72 Å (Mo–O–Ag 122 to 126°)", "O5": "3 Mo (1 at 1.88, 1 at 2.18 and 1 at 2.21 Å)", "O6": "2 Mo at 1.91 and 1.92 Å (117° apart) and 1 Ag at 2.98 Å", "O8": "1 H at 1.72 Å (bonded to another atom) and 3 Mo (1 at 1.87, 1 at 2.30 and 1 at 2.32 Å)", "O10": "1 H at 1.64 Å (bonded to another atom) and 2 Mo at 1.90 and 1.98 Å (Mo–O–Mo 118°)", "O11": "2 Mo at 1.78 and 2.21 Å (116° apart) and 1 Ag at 2.79 Å", "O12": "4 Mo (1 at 1.93, 2 at 2.27 and 1 at 2.39 Å)", "N1 and N4": "2 C at 1.34 to 1.36 Å (105° apart) and 1 Ag at 2.13 Å", "N2 and N6": "1 H at 1.04 Å, 1 C at 1.32 to 1.33 Å and 1 N at 1.36 Å (C–N–N 110°)", "N3 and N5": "1 C at 1.32 Å, 1 N at 1.36 Å (C–N–N 104°) and 1 Ag at 2.18 to 2.19 Å", "H1, H2, H4 and H6": "1 C at 1.07 to 1.08 Å", "H3 and H5": "1 N at 1.04 Å, facing 1 O at 1.64 to 1.72 Å (N–H···O 173 to 175°)"}, "shortest_distances_of_other_pairs_Å": {"Ag–C": 3.09, "Mo–Mo": 3.27, "Ag–Ag": 3.33, "Ag–Mo": 3.73}, "lowest_mixture_of_other_formulas": [{"formula": "C3H3O3N3", "space_group": "C2/c", "share_of_atoms": 0.4, "formation_energy_eV_per_atom": -0.711, "structure_is_from": "the Materials Project"}, {"formula": "MoO2", "space_group": "P2_1/c", "share_of_atoms": 0.343, "formation_energy_eV_per_atom": -2.156, "structure_is_from": "the Materials Project"}, {"formula": "NH4HCO3", "space_group": "Pccn", "share_of_atoms": 0.143, "formation_energy_eV_per_atom": -0.965, "structure_is_from": "the Materials Project"}, {"formula": "N2", "space_group": "P4_2/mnm", "share_of_atoms": 0.057, "formation_energy_eV_per_atom": -0.047, "structure_is_from": "the Materials Project"}, {"formula": "Ag", "share_of_atoms": 0.057}], "energy_above_that_mixture_meV_per_atom": 154}, "measured": ["Measured at an unlisted temperature: a = 7.839 Å, b = 10.000 Å, c = 11.636 Å, α = 106.62°, β = 102.63° and γ = 100.05° (Inorganic Chemistry, 2007; COD 4308286). The relaxed volume is 3.6% smaller. In the measured cell, the relaxed fractional coordinates put every atom but H within 0.12 Å of its measured place, and every H within 0.26 Å. A measured place of H is often rough, above all where it was found with X-rays, which hardly see H and put it too near the atom that it is bonded to."], "notes_on_the_results": {"notes": ["DFT reaches this structure both by itself and after a learned potential has taken the relaxation's first steps. No distortion of lower symmetry was looked for, except any that an order of spins or orbitals brings, so the crystal may be unstable against one.", "Through its 2 O and 2 N, Ag1 shares corners with 3 Mo. Through its 4 O and 2 N, Ag2 shares edges with 1 Ag and 1 Mo, and corners with 3 Mo. Through its 6 O, each Mo shares edges with 0 to 1 Ag and 2 to 5 Mo, and corners with 1 to 2 Ag and 1 to 2 Mo (Mo–O–Mo 150 to 169°). That count leaves out C.", "The strongest bonds, judged by their lengths, form layers, and the shortest contact between those is O–H at 1.64 Å. Between atoms other than H it is O–N at 2.68 Å.", "The formation energy is relative to fcc Ag, bcc Mo, graphite, O₂ molecules, N₂ molecules and H₂ molecules.", "No moments survive from a start with parallel spins.", "The band gap is indirect, from the zone-boundary point k = (0.5, 0, −0.5) to the zone-boundary point k = (0, 0.5, 0). The least direct gap lies at the zone-boundary point k = (0, 0.5, 0). Here k is in the reciprocal axes of the conventional cell."]}, "run_times": {"relaxation_and_ground_state": ["The learned potential PET-MAD, first guess at the structure, which DFT may not use (70 atoms): 43 s on 4 vCPUs (AMD EPYC).", "r²SCAN+rVV10 single point, 3 runs (70 atoms): from 17 s (12 k-points, spin-polarised) to 46 s (60 k-points) on 16 vCPUs (AMD EPYC), summing to 87 s.", "r²SCAN+rVV10 relaxation, 2 runs (70 atoms, 12 k-points): 36 s (11 steps) and 51 s (12 steps) on 16 vCPUs (Intel Xeon).", "r²SCAN+rVV10 single point with band energies, 2 runs (70 atoms, 12 k-points): 32 s (bands at 39 k-points) and 41 s (bands at 65 k-points) on 16 vCPUs (AMD EPYC).", "Together these used 69 vCPU-minutes."]}}